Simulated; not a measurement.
{"formula": "Pd5GaP", "space_group": "P4/mmm", "property": "surface energy and work function", "of": {"face": "(1 0 0)", "terminations": ["Pd3P, with Pd2Ga at 1.95 Å beneath it as cut", "Pd2Ga, with Pd3P at 1.95 Å beneath it as cut"]}, "method": {"name": "r²SCAN on a slab", "program": "dft", "known_error": "In our r²SCAN tests, work functions were 0.2 eV too low on average and up to 0.7 (37 faces of 16 crystals), and five elements' mean surface energies within 21% of measurement; compounds' are untested."}, "notes": ["The surface stress is rough: in our test on one face of a metal, it went from 0.8 to 1.9 N/m with the mesh and the thickness.", "The cut breaks 22.6 Pd–Pd (2.76 to 2.78 Å), 15.1 Pd–Ga (2.76 to 2.78 Å) and 7.5 Pd–P (2.41 Å) bonds per nm², for the two new faces together.", "The slab's two sides differ, so its energy and stress are their means, and any pair of numbers is in the order of the terminations.", "The slab is bare and stoichiometric. A learned potential (PET-OMat) chose its cut and starting positions, from which r²SCAN relaxed it, with its middle held. A reconstruction may have been missed, and no other thickness was tried."], "structure": {"cell": {"a": 3.899, "c": 6.795}, "sites": [["Pd", "1a", 0, 0, 0], ["Pd", "4i", 0, 0.5, 0.291], ["Ga", "1c", 0.5, 0.5, 0], ["P", "1b", 0, 0, 0.5]], "relaxed_in": "r²SCAN", "starting_structure": "a calculated one from the Materials Project", "slab": {"atoms": 28, "thickness_A": 15.6, "surface_cell": {"a": 3.9, "b": 6.79, "gamma": 90.0}}}, "values": {"mean_surface_energy_J_per_m2": 1.47, "work_function_eV": [4.97, 4.3], "mean_tensile_surface_stress_averaged_over_directions_N_per_m": 1.6, "outer_atoms_move_out_from_slab_middle_A": [{"Pd": {"least": -0.13, "greatest": -0.01}, "P": -0.01}, {"Pd": -0.01, "Ga": -0.17}]}, "ground_state": {"method": "r²SCAN", "program": "dft", "energy_above_hull_meV_per_atom": 0, "magnetic_order": "none"}, "notes_on_the_results": {"notes": ["Another cut of this face gives 1.48 J/m²."]}, "run_times": {"this_property": ["The learned potential PET-OMat, first guess at the structure, which DFT may not use (7 atoms): 8 s on 4 vCPUs (AMD EPYC).", "The learned potential PET-OMat, screening and relaxations of candidate slabs, 4 runs (at most 112 atoms): from 49 s (1 face) to 3.7 min (13 faces) on 16 vCPUs, summing to 6.4 min.", "r²SCAN relaxation in a fixed cell, 5 runs (cell with vacuum): from 25 s (28 atoms, 49 k-points, 5 steps) to 98 s (56 atoms, 30 k-points, 5 steps) on 16 vCPUs (AMD EPYC), summing to 5.3 min.", "r²SCAN single point, 8 runs: from 13 s (14 atoms, 10×10×10 k-mesh) to 2.0 min (56 atoms, 56 k-points, cell with vacuum) on 16 vCPUs (AMD EPYC), summing to 7.5 min.", "r²SCAN single point, 2 runs (7 atoms): 33 s (1,904 k-points) and 45 s (1,960 k-points) on 4 vCPUs (AMD EPYC).", "Together these used 5.2 vCPU-hours.", "These runs were for 5 cuts of its faces together."]}}